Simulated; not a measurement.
{"title": "First ligand exchange, on α-cristobalite SiO₂(101) with 4.9 single silanols per nm²: Ti(OEt)₄ monomer binds at O–H and loses OEt as EtOH", "sort": "first ligand exchange", "process": "Steps of this sort occur in a precursor's half-cycle of atomic layer deposition. These molecules and this surface are one of many combinations that were calculated for comparison, and need not be a working process.", "equation": "O–H* + Ti(OEt)₄ → O–Ti(OEt)₃* + EtOH", "notation": "A star marks what is bound to the surface. OEt is ethoxo. Ti(OEt)₄ arrives as a monomer. Such compounds can form dimers or chains, and the energies leave out what it takes to part those.", "surface": "α-cristobalite SiO₂(101) with 4.9 single silanols per nm²", "molecules": ["Ti(OEt)₄, tetraethoxotitanium", "EtOH, ethanol"], "series": [{"series": "on several surfaces: Ti(OEt)₄ monomer binds at X–H and loses OEt as EtOH", "what_changes": "the surface", "here": "α-cristobalite SiO₂(101) with 4.9 single silanols per nm²"}, {"series": "on α-cristobalite SiO₂(101) with 4.9 single silanols per nm²: M(OEt)₄ binds at O–H and loses OEt as EtOH", "what_changes": "the central atom M", "here": "Ti (monomer)"}, {"series": "on α-cristobalite SiO₂(101) with 4.9 single silanols per nm²: TiL₄ binds at O–H and loses L as HL", "what_changes": "the ligand L", "here": "OEt (monomer)"}], "method": {"slab": "The slab was cut from the bulk crystal, with two sheets of tetrahedra. Its lowest layers are held at the bulk's places, and their cut bonds are capped with H. Its top was annealed with the learned potential PET-MAD-S 1.6, and r²SCAN+rVV10 then chose among several forms. The cell has r²SCAN+rVV10's own lattice constants. For this record DFT relaxed all but the 40 held atoms of the slab's 112 (Si₃₂H₁₆O₆₄), in a periodic cell of 12.86 by 12.86 Å at 99° (1.63 nm²) that is 27.5 Å high. Any DFT that went into making the slab beforehand, as for its lattice constants, was done in our DFT code, another plane-wave PAW code.", "dft": "Plane-wave PAW DFT in VASP 6.6.1, with a cutoff of 500 eV, the Γ point alone, Gaussian smearing of 0.01 eV and a dipole correction. Each gas is one molecule in a box, at the same cutoff. The PAW datasets are VASP's C_GW_new, H_GW, O_GW_new, Si and Ti_sv_GW, whose projectors are applied in real space on slabs. Structures were converged on r²SCAN+rVV10's own forces, to 0.03 eV/Å unless a doubt says otherwise, by our optimiser, in which a learned potential only chooses the next point. Each energy is then a single point from a fresh start, with its total moment held at a whole number. Where a closed shell on a slab had orbitals that polarise easily, or a narrow gap, a start with opposed moments was tried too, and a triplet if that won, if the gap was narrow or, in r²SCAN+rVV10, if one atom had filled and empty levels close together. A molecule with a small gap was tried at other total moments. Other methods began from r²SCAN+rVV10's moments, and on a slab kept an open shell's total. The lowest state is given, and that search can miss a lower one. The values in HSE06-D3(BJ), rev-vdW-DF2 and RPBE are such single points on r²SCAN+rVV10's structures, and not those methods' own minima or saddles. RPBE has no dispersion term, so can put a state that dispersion binds, as it does a large adsorbed molecule, far too high. Short launches in RPBE start each run, seed its spins, and print the charges of r²SCAN+rVV10's orbitals, which they then hold still. Their energies and forces, of which VASP can warn, aren't used.", "search": "Paths were searched with the potential PET-MAD (PET-MAD-S 1.6, learned from r²SCAN without spin), with D3(BJ) added. From 16 choices of reacting atoms it relaxed 273 poses with the bonds half made, tried to climb from 34 of them to saddles, and drove the bonds from 20 other starts, and found 47 paths, repeats included. The choices were of these sorts: at an OH bonded to one Si, with that group's own hydrogen; at an OH bonded to one Si, with the proton of a neighbour, an OH bonded to one Si; at an OH bonded to one Si, with that group's own hydrogen, from a start that also touches an OH bonded to one Si. A second learned potential made 192 further searches for saddles and relaxed 200 poses of the adsorbed gas. 10 of the lowest paths were then tried in DFT. The record gives one that runs downhill from the gas if there is one, and otherwise the lowest, preferring those without side reactions. Each saddle has a negative curvature in DFT, and was followed down on both sides. A lower path, or another reaction altogether, may exist. Any barrier between the gas and the path's start wasn't searched for in DFT.", "clusters": "A value “on a cluster” is the slab's in HSE06-D3(BJ), plus the named method's less HSE06-D3(BJ)'s on C8H28O6Si2Ti, which is cut from each structure around the reacting atoms, with H on its 6 cut bonds. A gas is its own cluster. Those runs are PySCF's, all-electron and scalar-relativistic (X2C), with density fitting and no counterpoise correction. The functionals are in x2c-TZVPPall with added diffuse functions, and the VV10 and rVV10 terms are evaluated on densities that were converged without them. Whatever the cluster leaves out, such as most of a molecule's binding by dispersion, stays the hybrid's. As a test of the cut, the change from r²SCAN+rVV10 to HSE06-D3(BJ) in the barrier differs by 0.05 eV between cluster and slab, or 27% of that value. In six other cases, ωB97M-V's values on a cluster lay a mean 0.07 eV (6%) from its values on the whole slab in our DFT code, mostly binding more, and 0.19 eV (25%) for one adsorption.", "zero_point_terms": "They are harmonic, from the vibrations of 11 atoms at and around the reacting bonds, with all the others held. Each is for r²SCAN+rVV10's own states, and needn't suit a method whose value is between others. None is given for a value whose free molecule isn't wholly among those atoms. DFT's are from central differences of 0.03 Å, which soften the turning of an X–H, so that a free H₂'s or HF's reads up to about 200i cm⁻¹. "}, "known_errors": ["This sort of step missed our check against measurements. Against 4 measured apparent activation energies, of silanes with silica's OH and of water with Al–CH₃, with zero-point terms added, r²SCAN+rVV10 was off by 0.27 eV on average (31% of their mean size), and too low in 2. On the same structures the error was 0.26 eV (30%) in HSE06-D3(BJ), 0.28 eV (33%) in rev-vdW-DF2, 0.48 eV (56%) in RPBE. Of 5 differences over 0.3 eV between those cases, r²SCAN+rVV10 had the right sign in 3, and was off by 0.45 eV (55%) on average. One reference was measured in supercritical CO₂, and one is our slope through two measured rates. No barrier of a metal precursor, or on a nitride, was checked. As a rough test of energies, one molecule's ligand exchanges in r²SCAN+rVV10 released this share of a whole cycle's measured heat, which includes the film's condensation: 72% for Al₂O₃. These checks, and any counts of repeated searches, are from calculations in our DFT code, another code. On our DFT code's structures for 81 cases, VASP's barriers and energies differed from that code's by a mean 0.016 eV in r²SCAN+rVV10 (1.4% of their mean size), by 0.009 eV or less in HSE06-D3(BJ) and RPBE (under 1%), and by 0.031 eV in rev-vdW-DF2 (3%). In the 38 quickest of 64 cases that were repeated whole, r²SCAN+rVV10's values differed by a median 0.013 eV (1%). But three of those searches ended with another path or site, and had values up to fourfold, or 1.5 eV, apart.", "In 97 random steps of this kind, searched with one potential, a second search with twice the tries found a path more than 0.1 eV lower, or one with no barrier, in 16, where barriers averaged 0.9 eV. Three slower ones hadn't ended, and neither search can find a mechanism that wasn't among its routes.", "In our DFT code, a finer k-mesh moved barriers and reaction energies by under 0.01 eV on average (under 1%), and by 0.17 eV at most.", "Energies are electronic ones, extrapolated to no smearing, with no zero-point, thermal or entropy terms and no spin–orbit coupling. They hold for this slab and coverage, and the slab's size wasn't varied for this case."], "reacting_bonds": {"site_and_mechanism": "at an OH bonded to one Si, with that group's own hydrogen", "bonds_to_form": ["H102–O124", "Ti113–O98"], "bonds_to_break": ["O98–H102"], "bonds_free_to_break_or_stay": ["Ti113–O124"]}, "outcome": "One saddle was found on the path. The path's largest rise is from the path's end to the products apart.", "values": [{"quantity": "barrier", "definition": "The energy of the saddle less that of the adsorbed complex. The path itself starts 0.14 eV above the latter, and no barrier between those two was calculated.", "eV": {"r²SCAN+rVV10": 0.19, "HSE06-D3(BJ)": 0.4, "rev-vdW-DF2": 0.3, "RPBE": 0.74, "ωB97M-V on a cluster": 0.28}, "agreement": "The slab's 3 methods with dispersion span 0.21 eV, or 111% of r²SCAN+rVV10's value.", "zero_point_term_to_add_eV": {"r²SCAN+rVV10": -0.09}}, {"quantity": "saddle's energy from the gas", "definition": "The energy of the saddle less that of the reactants apart. It's negative where the saddle lies below the gas's level.", "eV": {"r²SCAN+rVV10": -1.3, "HSE06-D3(BJ)": -1.15, "rev-vdW-DF2": -1.06, "RPBE": 0.78, "ωB97M-V on a cluster": -1.22}, "agreement": "The slab's 3 methods with dispersion agree on the sign, and span 0.24 eV, or 18% of r²SCAN+rVV10's value. RPBE, without dispersion, has the opposite sign to r²SCAN+rVV10."}, {"quantity": "reverse barrier", "definition": "The energy of the saddle less that of the path's end.", "eV": {"r²SCAN+rVV10": 0.46, "HSE06-D3(BJ)": 0.51, "rev-vdW-DF2": 0.44, "RPBE": 0.55, "ωB97M-V on a cluster": 0.58}, "agreement": "The slab's 3 methods with dispersion span 0.07 eV, or 15% of r²SCAN+rVV10's value.", "zero_point_term_to_add_eV": {"r²SCAN+rVV10": -0.12}}, {"quantity": "largest rise", "definition": "Each method's own largest rise from one state to a later one, between the reactants and the products, among the states that it calculated. In r²SCAN+rVV10 it's from the path's end to the products apart.", "eV": {"r²SCAN+rVV10": 0.8, "HSE06-D3(BJ)": 0.64, "rev-vdW-DF2": 0.7, "RPBE": 0.78, "ωB97M-V on a cluster": 0.72}, "agreement": "The slab's 3 methods with dispersion span 0.16 eV, or 20% of r²SCAN+rVV10's value."}, {"quantity": "adsorption energy", "definition": "The energy of the adsorbed complex less that of the reactants apart. It's negative where the gas binds, before it reacts. Only places near the reacting sites were searched.", "eV": {"r²SCAN+rVV10": -1.49, "HSE06-D3(BJ)": -1.54, "rev-vdW-DF2": -1.36, "RPBE": 0.05, "ωB97M-V on a cluster": -1.5}, "agreement": "The slab's 3 methods with dispersion agree on the sign, and span 0.18 eV, or 12% of r²SCAN+rVV10's value. RPBE, without dispersion, has the opposite sign to r²SCAN+rVV10."}, {"quantity": "reaction energy", "definition": "The energy of the products apart less that of the reactants apart. It's negative where the step releases energy. The surface after was relaxed from this path's end, and may not be in its lowest form.", "eV": {"r²SCAN+rVV10": -0.96, "HSE06-D3(BJ)": -1.02, "rev-vdW-DF2": -0.81, "RPBE": 0.04, "ωB97M-V on a cluster": -1.09}, "agreement": "The slab's 3 methods with dispersion agree on the sign, and span 0.21 eV, or 22% of r²SCAN+rVV10's value. RPBE, without dispersion, has the opposite sign to r²SCAN+rVV10."}, {"quantity": "reaction energy to the lowest product found", "definition": "The same equation's energy, to the lowest product of a separate search over sites and conformers, which a learned potential proposed and DFT relaxed. No path to that product was calculated. This case's series take this value. Its route or site, before it relaxed: at an OH bonded to one Si, with that group's own hydrogen. In it O98 is bonded to Si74 and Ti113; Ti113 is bonded to O124, O140, O98 and O132.", "eV": {"r²SCAN+rVV10": -1.12, "HSE06-D3(BJ)": -1.25, "rev-vdW-DF2": -1.0, "RPBE": -0.06}, "agreement": "The slab's 3 methods with dispersion agree on the sign, and span 0.25 eV, or 22% of r²SCAN+rVV10's value. RPBE, without dispersion, has the same sign as r²SCAN+rVV10."}, {"quantity": "reaction energy before anything leaves", "definition": "The energy of the path's end less that of the reactants apart.", "eV": {"r²SCAN+rVV10": -1.76, "HSE06-D3(BJ)": -1.66, "rev-vdW-DF2": -1.51, "RPBE": 0.24, "ωB97M-V on a cluster": -1.8}, "agreement": "The slab's 3 methods with dispersion agree on the sign, and span 0.25 eV, or 14% of r²SCAN+rVV10's value. RPBE, without dispersion, has the opposite sign to r²SCAN+rVV10."}, {"quantity": "desorption energy of what leaves", "definition": "The energy of the products apart less that of the path's end. It includes the surface's relaxation afterwards, and no barrier to it was searched for.", "eV": {"r²SCAN+rVV10": 0.8, "HSE06-D3(BJ)": 0.64, "rev-vdW-DF2": 0.7, "RPBE": -0.2, "ωB97M-V on a cluster": 0.72}, "agreement": "The slab's 3 methods with dispersion agree on the sign, and span 0.16 eV, or 20% of r²SCAN+rVV10's value. RPBE, without dispersion, has the opposite sign to r²SCAN+rVV10."}], "rate_constants": {"about": "log₁₀ of rates in s⁻¹ over one saddle at one site, by harmonic transition-state theory. Each takes its method's energies, and r²SCAN+rVV10's quantum vibrations of the atoms that the zero-point terms cover, with those under 50 cm⁻¹ raised to that. The spread is that of the methods with dispersion. It isn't the whole error, since tunnelling, other paths, anharmonic motion and the other atoms' entropy are left out. None is given where a barrier is too low for the theory, or from a molecule that the method binds by under 3kT. They haven't been checked against measurements, and aren't rates of growth or etching.", "tables": [{"of": "From the adsorbed complex over the saddle. The molecule can desorb instead, so this doesn't rank gases by how readily they react. The products lie above this saddle, so the whole step can be far slower.", "rates": [{"celsius": 100, "log10_per_second": {"r²SCAN+rVV10": 11.1, "HSE06-D3(BJ)": 8.3, "rev-vdW-DF2": 9.5, "RPBE": null, "ωB97M-V on a cluster": 9.9}, "spread_in_decades": 2.8}, {"celsius": 200, "log10_per_second": {"r²SCAN+rVV10": 11.4, "HSE06-D3(BJ)": 9.2, "rev-vdW-DF2": 10.2, "RPBE": null, "ωB97M-V on a cluster": 10.4}, "spread_in_decades": 2.2}, {"celsius": 300, "log10_per_second": {"r²SCAN+rVV10": 11.6, "HSE06-D3(BJ)": 9.8, "rev-vdW-DF2": 10.6, "RPBE": null, "ωB97M-V on a cluster": 10.8}, "spread_in_decades": 1.8}, {"celsius": 400, "log10_per_second": {"r²SCAN+rVV10": 11.7, "HSE06-D3(BJ)": 10.2, "rev-vdW-DF2": 10.9, "RPBE": null, "ωB97M-V on a cluster": 11.1}, "spread_in_decades": 1.5}]}, {"of": "Backwards from the path's end over the saddle. The molecule can desorb instead, so this doesn't rank gases by how readily they react.", "rates": [{"celsius": 100, "log10_per_second": {"r²SCAN+rVV10": 8.1, "HSE06-D3(BJ)": 7.3, "rev-vdW-DF2": 8.3, "RPBE": null, "ωB97M-V on a cluster": 6.5}, "spread_in_decades": 1.8}, {"celsius": 200, "log10_per_second": {"r²SCAN+rVV10": 9.1, "HSE06-D3(BJ)": 8.5, "rev-vdW-DF2": 9.2, "RPBE": null, "ωB97M-V on a cluster": 7.8}, "spread_in_decades": 1.4}, {"celsius": 300, "log10_per_second": {"r²SCAN+rVV10": 9.7, "HSE06-D3(BJ)": 9.2, "rev-vdW-DF2": 9.8, "RPBE": null, "ωB97M-V on a cluster": 8.7}, "spread_in_decades": 1.1}, {"celsius": 400, "log10_per_second": {"r²SCAN+rVV10": 10.2, "HSE06-D3(BJ)": 9.8, "rev-vdW-DF2": 10.3, "RPBE": null, "ωB97M-V on a cluster": 9.3}, "spread_in_decades": 1.0}]}]}, "notes": ["HSE06-D3(BJ)'s exact exchange is on VASP's coarser grid (PRECFOCK = Fast). "], "states": {"about": "All of these are r²SCAN+rVV10's, unless a key names another method. An atom's number is its place in the cell, and a bonded neighbour is any atom within about 1.3 times the sum of the covalent radii, which at a saddle can be a mere contact. Energies count from the surface before the step, with any arriving gas far away. An imaginary wavenumber is from DFT's curvature along a direction that the optimiser's model gave, so its size is roughly a lower limit. Stiff vibrations are the harmonic ones above 1300 cm⁻¹, of the atoms around the reacting bonds alone. A slab's gap and edges are those of the whole thin slab at its k-points, surface states and underside included, so they aren't the material's own. Where a molecule has no bound empty level, its LUMO is a state of its box. The dipole is the whole cell's, and is positive where its positive end is on top. Bader's charges are from VASP's smooth valence density, in basins that critic2 found, and in tests lay up to 0.23 e from those of our DFT code (about 6% of Si's, and 10% of H's). ", "in_order": [{"state": "the surface before the step", "is": "a minimum", "lengths_Å": {"O98–H102": 0.97}, "stiff_vibrations_per_cm": [3706], "bonded_neighbours_Å": {"O98": "H102 0.97, Si74 1.63", "H102": "O98 0.97"}, "bader_charges_e": {"O98": -1.5, "H102": 0.7}, "gap_eV": {"r²SCAN+rVV10": 6.71, "HSE06-D3(BJ)": 7.75}, "band_edges_from_the_vacuum_eV": {"r²SCAN+rVV10": {"highest_filled": -8.31, "lowest_empty": -1.6}, "HSE06-D3(BJ)": {"highest_filled": -9.2, "lowest_empty": -1.44}}, "dipole_e_Å": -0.1}, {"state": "the arriving gas", "is": "a molecule of TiC₈H₂₀O₄", "lengths_Å": {"Ti113–O124": 1.81}, "stiff_vibrations_per_cm": [1369, 1494, 2973, 3011], "bonded_neighbours_Å": {"Ti113": "O132 1.80, O116 1.80, O140 1.81, O124 1.81", "O124": "C123 1.41, Ti113 1.81"}, "bader_charges_e": {"Ti113": 2.22, "O124": -1.15}, "homo_lumo_gap_eV": {"r²SCAN+rVV10": 4.73, "HSE06-D3(BJ)": 6.0}}, {"state": "the adsorbed complex", "is": "a minimum off the path, the lowest that was found with the gas whole, which may lie at another site", "energy_eV": -1.49, "lengths_Å": {"Ti113–O124": 1.84, "O116–H102": 1.66, "O124–H104": 1.7}, "stiff_vibrations_per_cm": [1380, 1485, 2996, 3054, 3160], "bonded_neighbours_Å": {"H102": "O98 0.99", "H104": "O100 0.99", "Ti113": "O140 1.76, O132 1.79, O124 1.84, O116 1.85", "O116": "C115 1.43, Ti113 1.85", "O124": "C123 1.43, Ti113 1.84"}, "bader_charges_e": {"H102": 0.69, "H104": 0.72, "Ti113": 2.23, "O116": -1.16, "O124": -1.17, "sum over the atoms from the gas": 0.08}, "gap_eV": {"r²SCAN+rVV10": 4.65, "HSE06-D3(BJ)": 5.92}, "dipole_e_Å": 0.61}, {"state": "the path's start", "is": "a minimum", "energy_eV": -1.35, "lengths_Å": {"H102–O124": 1.66, "Ti113–O98": 2.62, "O98–H102": 1.0, "Ti113–O124": 2.0}, "other_bonds_since_the_reactants": "O105–Ti113 formed"}, {"state": "the saddle", "is": "a saddle", "energy_eV": -1.3, "lengths_Å": {"H102–O124": 1.31, "Ti113–O98": 2.25, "O98–H102": 1.13, "Ti113–O124": 2.12}, "angles_deg": {"O98–H102–O124": 150, "Ti113–O124–H102": 73, "H102–O98–Ti113": 70, "O124–Ti113–O98": 65}, "imaginary_wavenumber_per_cm": 272, "stiff_vibrations_per_cm": [1390, 1502, 1707, 2990, 3031], "bonded_neighbours_Å": {"O98": "H102 1.13, Si74 1.62, Ti113 2.25", "H102": "O98 1.13, Ti113 2.15", "Ti113": "O116 1.78, O140 1.79, O132 1.86, O124 2.12, O98 2.25, O105 2.32, H102 2.15", "O124": "C123 1.44, Ti113 2.12"}, "bader_charges_e": {"O98": -1.5, "H102": 0.64, "Ti113": 2.28, "O124": -1.21}, "gap_eV": {"r²SCAN+rVV10": 4.25, "HSE06-D3(BJ)": 5.53}, "dipole_e_Å": 0.35, "other_bonds_since_the_reactants": "O105–Ti113 formed"}, {"state": "the path's end", "is": "a minimum", "energy_eV": -1.76, "lengths_Å": {"H102–O124": 0.97, "Ti113–O98": 1.93, "O98–H102": 2.34, "Ti113–O124": 2.3}, "stiff_vibrations_per_cm": [1304, 1399, 1499, 3031, 3112, 3593], "bonded_neighbours_Å": {"O98": "Si74 1.59, Ti113 1.93", "H102": "O124 0.97", "Ti113": "O140 1.80, O116 1.82, O132 1.86, O98 1.93, O124 2.30, O105 2.43", "O124": "H102 0.97, C123 1.46, Ti113 2.30"}, "bader_charges_e": {"O98": -1.48, "H102": 0.67, "Ti113": 2.3, "O124": -1.23}, "gap_eV": {"r²SCAN+rVV10": 4.25, "HSE06-D3(BJ)": 5.52}, "dipole_e_Å": 0.42, "other_bonds_since_the_reactants": "O105–Ti113 formed"}, {"state": "the surface after the step", "is": "a minimum", "lengths_Å": {"Ti113–O98": 1.83}, "bonded_neighbours_Å": {"O98": "Si74 1.61, Ti113 1.83", "Ti113": "O140 1.78, O98 1.83, O132 1.85, O116 1.86, O105 2.44"}, "bader_charges_e": {"O98": -1.41, "Ti113": 2.27}, "gap_eV": {"r²SCAN+rVV10": 4.12, "HSE06-D3(BJ)": 5.44}, "band_edges_from_the_vacuum_eV": {"r²SCAN+rVV10": {"highest_filled": -6.73, "lowest_empty": -2.61}, "HSE06-D3(BJ)": {"highest_filled": -7.54, "lowest_empty": -2.11}}, "dipole_e_Å": 0.29, "other_bonds_since_the_reactants": "O105–Ti113 formed"}, {"state": "the leaving gas", "is": "a molecule of C₂H₆O", "lengths_Å": {"H102–O124": 0.96}, "stiff_vibrations_per_cm": [1428, 1512, 2967, 2998, 3806], "bonded_neighbours_Å": {"H102": "O124 0.96", "O124": "H102 0.96, C123 1.43"}, "bader_charges_e": {"H102": 0.62, "O124": -1.18}, "homo_lumo_gap_eV": {"r²SCAN+rVV10": 6.27, "HSE06-D3(BJ)": 6.92}}]}, "structures": {"about": "Positions in Å of the reacting groups and the atoms that hold them, with the vacuum along +z. The slab is periodic in its plane, so two bonded atoms may be printed a cell apart. The minima and saddles are r²SCAN+rVV10's.", "the path's start": "Si74 1.25 10.57 12.37; O98 1.57 11.02 13.91; H102 2.02 10.26 14.39; O105 4.80 11.59 14.17; Ti113 3.23 11.66 15.83; C114 6.56 10.37 16.60; C115 5.64 11.00 17.62; O116 4.55 11.67 17.02; H117 6.04 9.61 16.01; H118 6.98 11.13 15.93; H119 7.40 9.88 17.10; H120 5.24 10.23 18.30; H121 6.18 11.73 18.23; C122 1.62 8.19 16.13; C123 2.98 8.81 16.35; O124 3.30 9.74 15.30; H125 1.40 7.47 16.93; H126 1.58 7.66 15.18; H127 0.84 8.96 16.14; H128 3.01 9.32 17.32; H129 3.77 8.04 16.36; C130 3.70 15.55 16.24; C131 4.08 14.44 15.28; O132 3.06 13.43 15.24; H133 3.59 15.17 17.26; H134 2.77 16.02 15.93; H135 4.49 16.32 16.23; H136 4.22 14.83 14.27; H137 5.03 13.97 15.59; C138 0.31 13.41 17.43; C139 0.41 12.09 16.70; O140 1.72 11.56 16.79; H141 0.55 13.28 18.49; H142 -0.71 13.80 17.36; H143 0.99 14.14 17.01; H144 -0.28 11.35 17.13; H145 0.15 12.21 15.64", "the saddle": "Si74 1.29 10.60 12.41; O98 1.72 10.98 13.93; H102 2.21 10.09 14.42; O105 4.72 11.62 14.15; Ti113 2.97 11.66 15.67; C114 6.35 10.37 16.61; C115 5.30 10.91 17.57; O116 4.24 11.55 16.90; H117 5.92 9.61 15.94; H118 6.80 11.17 16.02; H119 7.16 9.88 17.17; H120 4.89 10.09 18.18; H121 5.75 11.63 18.26; C122 1.33 8.19 16.05; C123 2.74 8.69 16.25; O124 3.13 9.60 15.20; H125 1.05 7.50 16.86; H126 1.23 7.65 15.11; H127 0.62 9.02 16.06; H128 2.83 9.21 17.22; H129 3.46 7.86 16.25; C130 3.60 15.54 16.29; C131 3.98 14.43 15.33; O132 2.92 13.46 15.23; H133 3.41 15.13 17.29; H134 2.70 16.06 15.94; H135 4.42 16.26 16.35; H136 4.17 14.83 14.33; H137 4.89 13.92 15.66; C138 -0.11 13.27 17.21; C139 0.14 11.98 16.45; O140 1.47 11.54 16.64; H141 0.06 13.13 18.28; H142 -1.14 13.60 17.06; H143 0.56 14.06 16.85; H144 -0.53 11.19 16.81; H145 -0.06 12.11 15.38", "the path's end": "Si74 1.30 10.65 12.42; O98 1.68 11.27 13.84; H102 2.36 9.09 14.36; O105 4.66 11.62 14.15; Ti113 2.64 11.52 15.49; C114 6.22 10.42 16.63; C115 4.97 10.66 17.47; O116 3.92 11.23 16.74; H117 6.02 9.72 15.80; H118 6.62 11.36 16.23; H119 7.01 9.97 17.23; H120 4.65 9.71 17.91; H121 5.22 11.33 18.30; C122 1.13 7.93 16.12; C123 2.57 8.36 16.22; O124 2.93 9.27 15.12; H125 0.88 7.28 16.96; H126 0.95 7.36 15.20; H127 0.46 8.79 16.15; H128 2.75 8.93 17.13; H129 3.26 7.51 16.18; C130 3.26 15.36 16.61; C131 3.76 14.28 15.68; O132 2.70 13.37 15.37; H133 2.92 14.93 17.55; H134 2.44 15.92 16.16; H135 4.08 16.07 16.82; H136 4.13 14.71 14.74; H137 4.58 13.72 16.14; C138 -0.52 12.94 16.97; C139 -0.18 11.65 16.25; O140 1.16 11.27 16.50; H141 -0.40 12.82 18.05; H142 -1.56 13.22 16.77; H143 0.13 13.75 16.64; H144 -0.83 10.84 16.59; H145 -0.34 11.77 15.17"}, "run_times": ["search for the step's paths with the learned potential PET-MAD and D3(BJ) (145 atoms): 7,291 s on 16 vCPUs (AMD EPYC).", "first guesses at the step's saddles with the learned potential PET-MAD and D3(BJ) (145 atoms): 631 s on 16 vCPUs (AMD EPYC).", "searches for saddles and their ends with a learned potential, and not DFT, 3 runs (145 atoms): 36 to 287 s each on one shared H100.", "relaxations with a learned potential, and not DFT, 2 runs (136 to 145 atoms): 65 to 70 s each on one shared H100.", "checks of the proposed structures with the learned potential PET-MAD and D3(BJ), 2 runs (145 atoms): 88 to 519 s each on 8 vCPUs (AMD EPYC).", "search for the lowest product with the learned potential PET-MAD and D3(BJ) (145 atoms): 812 s on 16 vCPUs (AMD EPYC).", "single points of a molecule or a capped cluster in HSE06-D3(BJ), ωB97M-V, r²SCAN+rVV10, in a triple-zeta basis, in PySCF, 2 runs (9 to 12 atoms): 30 to 38 s each on 8 vCPUs (AMD EPYC, Intel Xeon).", "single points of a molecule or a capped cluster in HSE06-D3(BJ), ωB97M-V, r²SCAN+rVV10, in a triple-zeta basis, in PySCF, 5 runs (33 to 45 atoms): 246 to 1,190 s each on 16 vCPUs (AMD EPYC, Intel Xeon)."]}